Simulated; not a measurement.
{"formula": "C7H8N2O3S", "space_group": "P-1", "property": "orbital make-up of the electronic states", "method": {"name": "r²SCAN+rVV10, with Löwdin's projections of the states", "program": "our DFT code", "known_error": "In our tests on 61 crystals, our DFT code and VASP agreed within 0.05 eV on a centre and 1 point on a share nine times in ten, but another choice of orbitals often changes a share by 10 to 60% of itself, and typically moves a centre by 0.1 eV, or by 0.3 for an early metal's d and 0.7 for a metal's p."}, "notes": ["Our DFT code projects the states on free atoms' orbitals, made orthogonal by Löwdin's method, and our own script averages over energy, so counts and shares are approximate.", "A shell's centre is the mean energy of the middle 80% of its filled states, over all its element's atoms, and its marks are the means around their 10% and 90% points. Its count includes its share of the bonds, so a formally empty shell has one too.", "Energies are from the valence-band top, and states are counted down to −12 eV. A shell may have gaps between its marks, so its centre is a mean and needn't be a level. Weight in a distant band can pull a mark far out, and the centre too.", "The shares of the highest filled and the lowest empty state are means over any states that are degenerate with them. Those within 0.3 eV can differ, since a flatter band nearby can outweigh that state.", "The rest of the states lies in shells that aren't named, such as most elements' outer s, or in no orbital, as between the atoms.", "The remaining notes are on the crystal's structure and ground state.", "In a crystal of molecules, the gap in r²SCAN+rVV10 was typically 35 to 45% narrower than by G₀W₀ in our tests."], "caution": "Some of these results are doubtful; see the notes after them.", "structure": {"cell": {"a": 3.962, "b": 9.544, "c": 10.401, "alpha": 90.64, "beta": 93.66, "gamma": 91.54}, "sites": [["C", "2i", 0.0308, 0.2295, 0.4205], ["C", "2i", 0.1762, 0.8972, 0.628], ["C", "2i", 0.1885, 0.5767, 0.6948], ["C", "2i", 0.3158, 0.1975, 0.9661], ["C", "2i", 0.3633, 0.3513, 0.7817], ["C", "2i", 0.3594, 0.4441, 0.6855], ["C", "2i", 0.4787, 0.791, 0.2277], ["H", "2i", 0.0113, 0.9867, 0.6334], ["H", "2i", 0.1155, 0.2194, 0.5214], ["H", "2i", 0.1221, 0.2068, 0.1402], ["H", "2i", 0.2488, 0.249, 0.3642], ["H", "2i", 0.2927, 0.8812, 0.7244], ["H", "2i", 0.3218, 0.0462, 0.1012], ["H", "2i", 0.3735, 0.923, 0.5633], ["H", "2i", 0.4768, 0.4167, 0.5976], ["O", "2i", 0.0726, 0.6209, 0.7936], ["O", "2i", 0.1649, 0.6432, 0.5825], ["O", "2i", 0.3321, 0.8271, 0.3217], ["N", "2i", 0.2427, 0.1458, 0.0778], ["N", "2i", 0.4794, 0.1295, 0.8793], ["S", "2i", 0.1892, 0.3704, 0.9282]], "relaxed_in": "r²SCAN+rVV10", "starting_structure": "a measured one from the Crystallography Open Database"}, "values": {"filled_shells": {"C 2p": {"electrons_per_atom": 2.5, "centre_eV": -5.23, "lower_mark_eV": -9.4, "upper_mark_eV": -1.9}, "H 1s": {"electrons_per_atom": 0.7, "centre_eV": -5.61, "lower_mark_eV": -10.2, "upper_mark_eV": -2.4}, "O 2p": {"electrons_per_atom": 4.5, "centre_eV": -3.67, "lower_mark_eV": -7.7, "upper_mark_eV": -0.8}, "N 2p": {"electrons_per_atom": 3.9, "centre_eV": -4.83, "lower_mark_eV": -10.1, "upper_mark_eV": -0.9}, "S 3p": {"electrons_per_atom": 3.8, "centre_eV": -3.11, "lower_mark_eV": -7.4, "upper_mark_eV": -0.3}}, "shares_within_0.3_eV_of_the_valence_band_top_percent": {"S 3p": 47, "C 2p": 28, "O 2p": 13, "N 2p": 11, "the rest": 1}, "shares_within_0.3_eV_of_the_conduction_band_bottom_percent": {"C 2p": 64, "O 2p": 23, "N 2p": 7, "S 3p": 2, "the rest": 3}, "shares_of_the_highest_filled_state_percent": {"S 3p": 43, "C 2p": 30, "O 2p": 15, "N 2p": 11, "the rest": 1}, "shares_of_the_lowest_empty_state_percent": {"C 2p": 67, "O 2p": 22, "N 2p": 7, "S 3p": 1, "the rest": 3}}, "ground_state": {"method": "r²SCAN+rVV10", "program": "our DFT code", "energy_above_hull_meV_per_atom": 206, "magnetic_order": "none"}, "notes_on_the_results": {"notes": ["What a shell has below the lowest energy that is counted, as in the 2s bands of N, O and F, is left out, so its count can be short. That limit may run through a band here, so the marks and centres of H 1s and N 2p may depend on it."]}, "run_times": {"this_property": ["Our DFT code, r²SCAN+rVV10 single point with density of states (42 atoms, 63 k-points, 504-point k-mesh for the density of states): 80 s on 16 vCPUs (AMD EPYC)."]}}